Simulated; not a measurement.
{"formula": "LiV3O(PO4)3", "space_group": "P2_1/m", "property": "relaxed structure and formation energy", "method": {"name": "r²SCAN+U (U = 1 eV on V)", "program": "dft", "known_error": "On oxides and halides with a U in our tests, it missed measured formation enthalpies by 0.03 eV per atom and volumes by 1% on average. Its competing phases and elements may have used any of our builds. Put on one zero, their energies agreed within 0.13 meV per atom in nine of ten, but about one magnetic run in fifty ended in another state."}, "notes": ["A learned potential took the relaxation's first steps, and DFT finished it. No distortion of lower symmetry was looked for, except any that an order of spins or orbitals brings, so the crystal may be unstable against one.", "The hull is built from a list of measured and predicted phases of these elements, in the same method. Most of those were relaxed by a learned potential and then loosely by DFT, which in a few left the potential's cell as it was.", "The energies of the metals with a U, and of O₂, F₂ and Cl₂, each have a shift that is fitted to measured formation enthalpies.", "A label such as V1 counts that element's sites, in the structure's order.", "The formation energy is relative to bcc Li, V's fitted energy, black P (measured enthalpies usually start from red P or else from white P, which lies higher) and O₂'s fitted energy.", "Our list of phases has no other structure of this formula, so none was compared.", "The relaxed crystal is itself among the listed phases, one from the Materials Project.", "In our tests on oxides, the gap in r²SCAN with a U missed measured ones by 0.5 eV on average, and was about as often too wide as too narrow.", "r²SCAN+U can choose the wrong magnetic order, or give one to a crystal that really has none."], "caution": "Some of these results are doubtful; see the notes after them.", "structure": {"cell": {"a": 7.29, "b": 6.263, "c": 10.62, "beta": 99.8}, "sites": [["Li", "2e", 0.3872, 0.25, 0.8688], ["V", "2a", 0, 0, 0], ["V", "2e", 0.3591, 0.25, 0.1981], ["V", "2e", 0.7729, 0.25, 0.4481], ["P", "2e", 0.2262, 0.25, 0.4771], ["P", "2e", 0.6953, 0.25, 0.1232], ["P", "2e", 0.7351, 0.25, 0.7714], ["O", "2e", 0.0196, 0.25, 0.4154], ["O", "2e", 0.1402, 0.25, 0.0961], ["O", "2e", 0.3454, 0.25, 0.3695], ["O", "2e", 0.495, 0.25, 0.0472], ["O", "2e", 0.6537, 0.25, 0.2601], ["O", "2e", 0.7976, 0.25, 0.6441], ["O", "2e", 0.9101, 0.25, 0.882], ["O", "4f", 0.2032, 0.5446, 0.9031], ["O", "4f", 0.2786, 0.0518, 0.5588], ["O", "4f", 0.3849, 0.5588, 0.2017]], "relaxed_in": "r²SCAN+U (U = 1 eV on V)", "before_relaxation": {"source": "a calculated one from the Materials Project", "space_group": "P2_1/m", "cell": {"a": 7.421, "b": 6.352, "c": 10.729, "beta": 99.32}, "sites": [["Li", "2e", 0.3903, 0.25, 0.8674], ["V", "2a", 0, 0, 0], ["V", "2e", 0.3586, 0.25, 0.199], ["V", "2e", 0.7721, 0.25, 0.4476], ["P", "2e", 0.2215, 0.25, 0.4771], ["P", "2e", 0.694, 0.25, 0.1232], ["P", "2e", 0.7373, 0.25, 0.771], ["O", "2e", 0.0194, 0.25, 0.4133], ["O", "2e", 0.1389, 0.25, 0.0957], ["O", "2e", 0.3427, 0.25, 0.3705], ["O", "2e", 0.4954, 0.25, 0.0483], ["O", "2e", 0.6506, 0.25, 0.26], ["O", "2e", 0.7973, 0.25, 0.643], ["O", "2e", 0.9109, 0.25, 0.8796], ["O", "4f", 0.2052, 0.5458, 0.9027], ["O", "4f", 0.2733, 0.0536, 0.5587], ["O", "4f", 0.3823, 0.5599, 0.2021]]}}, "values": {"formation_energy_eV_per_atom": -2.544, "energy_above_hull_meV_per_atom": 34, "band_gap_eV": 0.82, "gap_is_direct": false, "least_direct_gap_eV": 0.9, "density_g_per_cm3": 3.2, "volume_Å3_per_atom": 11.95, "magnetic_order": "ferromagnetic", "kind_of_order_is_decided_in_this_method": false, "net_moment_μB_per_formula_unit": 5.0, "dimensions_of_bonding": 3, "is_polar": false, "nearest_neighbours_Å": {"P–O": 1.5, "V–O": 1.77, "Li–O": 1.92}, "neighbours": {"Li": "5 O (1 at 1.92, 2 at 2.28 and 2 at 2.35 Å)", "V1": "6 O (2 at 1.96, 2 at 2.04 and 2 at 2.05 Å) [VO₆ octahedron, angles 78 to 102°]", "V2": "6 O at 1.77 to 2.14 Å [VO₆ octahedron, uneven bonds, angles 69 to 114°]", "V3": "5 O at 1.89 to 2.06 Å [VO₅ square pyramid]", "P1, P2 and P3": "4 O at 1.50 to 1.58 Å", "O1, O3, O6 and O9": "1 P at 1.50 to 1.55 Å and 1 V at 1.84 to 2.06 Å (P–O–V 138 to 158°)", "O2": "3 V (1 at 1.77 and 2 at 2.05 Å)", "O4": "1 P at 1.54 Å, 1 Li at 1.92 Å and 1 V at 2.02 Å", "O5 and O7": "1 P at 1.53 to 1.58 Å and 2 V at 2.04 to 2.14 Å", "O8 and O10": "1 P at 1.53 to 1.54 Å, 1 V at 1.94 to 1.96 Å (P–O–V 130 to 136°) and 1 Li at 2.28 to 2.35 Å"}, "shortest_distances_of_other_pairs_Å": {"V–V": 3.13, "Li–V": 3.54}, "lowest_mixture_of_other_formulas": [{"formula": "VPO4", "space_group": "Cmcm", "share_of_atoms": 0.6, "formation_energy_eV_per_atom": -2.574, "structure_is_from": "the Materials Project"}, {"formula": "LiVO(PO4)", "space_group": "Pnma", "share_of_atoms": 0.4, "formation_energy_eV_per_atom": -2.584, "structure_is_from": "the Materials Project"}], "energy_above_that_mixture_meV_per_atom": 34}, "notes_on_the_results": {"notes": ["Through its 5 O, Li shares an edge with 1 P, and corners with 5 V and 3 P. Through its 6 O, V1 shares edges with 2 V, and corners with 2 Li, 2 V (V–O–V 129°) and 4 P. Through its 6 O, V2 shares an edge with 1 P, and corners with 3 Li, 3 V (V–O–V 123 to 129°) and 3 P. Through its 5 O, V3 shares corners with 1 V (V–O–V 123°) and 5 P. Through its 4 O, P1 shares corners with 4 V. Through its 4 O, P2 shares an edge with 1 V, and corners with 3 Li and 3 V. Through its 4 O, P3 shares an edge with 1 Li, and corners with 5 V.", "The magnetic order is undecided, since the lowest states are too close to rank with confidence.", "The gap depends on the order: in r²SCAN+U and on the same k-points, another state, with opposed spins and no net moment, has a gap that is 0.05 eV wider.", "Occupations of the d shells' natural orbitals, out of 1 for each spin, with U = 1 eV on V: V1, majority 0.99, 0.96, 0.26, 0.22, 0.14 and minority 0.21, 0.19, 0.10, 0.07, 0.05; V2, majority 0.99, 0.35, 0.31, 0.25, 0.23 and minority 0.28, 0.26, 0.17 × 2, 0.10; V3, majority 0.99, 0.98, 0.24, 0.17 × 2 and minority 0.20, 0.15, 0.12, 0.07, 0.06.", "The electrons with a U may settle in several states, and this is the lowest that a search found in this cell.", "The band gap is indirect, from Γ to a point near k = (0, 0.39, 0.41). Both edges of the gap belong to the majority spin. The least direct gap within one spin lies at Γ. Here k is in the reciprocal axes of the conventional cell."]}, "run_times": {"relaxation_and_ground_state": ["The learned potential PET-OMat, first guess at the structure, which DFT may not use (40 atoms): 12 s on 4 vCPUs (AMD EPYC).", "r²SCAN+U single point, 47 runs (spin-polarised): from 15 s (40 atoms, 24 k-points, light settings) to 4.0 min (40 atoms, 96 k-points) on 16 vCPUs, summing to 36 min.", "r²SCAN+U single point, 3 runs (40 atoms, light settings): from 38 s (12 k-points, spin-polarised) to 67 s (24 k-points) on 4 vCPUs (Intel Xeon), summing to 2.5 min.", "r²SCAN+U search for the lowest filling of the orbitals, 2 runs (40 atoms, 8 k-points, spin-polarised, light settings): 71 s to 6.8 min each on 4 vCPUs (Intel Xeon).", "r²SCAN+U relaxation, 3 runs (40 atoms, spin-polarised): from 65 s (36 k-points, 8 steps) to 2.6 min (48 k-points, 6 steps) on 16 vCPUs (Intel Xeon), summing to 6.2 min.", "r²SCAN+U single point with band energies, 2 runs (40 atoms, 96 k-points, spin-polarised): 98 s (bands at 20 k-points) and 1.8 min (bands at 101 k-points) on 16 vCPUs (Intel Xeon).", "Together these used 13 vCPU-hours."]}}